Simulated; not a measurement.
{"formula": "Y2Pd3ZnSn4", "space_group": "P-4m2", "property": "orbital make-up of the electronic states", "method": {"name": "r²SCAN, with Löwdin's projections of the states", "program": "our DFT code", "known_error": "In our tests on 61 crystals, our DFT code and VASP agreed within 0.05 eV on a centre and 1 point on a share nine times in ten, but another choice of orbitals often changes a share by 10 to 60% of itself, and typically moves a centre by 0.1 eV, or by 0.3 for an early metal's d and 0.7 for a metal's p."}, "notes": ["Our DFT code projects the states on free atoms' orbitals, made orthogonal by Löwdin's method, and our own script averages over energy, so counts and shares are approximate.", "A shell's centre is the mean energy of the middle 80% of its filled states, over all its element's atoms, and its marks are the means around their 10% and 90% points. Its count includes its share of the bonds, so a formally empty shell has one too.", "In our tests against measurement (in arXiv:1505.05245 and arXiv:2007.11150), r²SCAN put the d states of Zn and Cd 1.6 to 3.2 eV too high.", "Energies are from the Fermi level, and states are counted down to −12 eV, or −17 for Y 4d, Zn 3d, Sn 5s and Sn 5p. A shell may have gaps between its marks, so its centre is a mean and needn't be a level. Weight in a distant band can pull a mark far out, and the centre too.", "Densities of states are of both spins, and are converged to about 5%, except beside narrow peaks and in dips. Those at the Fermi level are averaged over about 0.1 eV, so beside a steep edge they take in its tail.", "The rest of the states lies in shells that aren't named, such as most elements' outer s, or in no orbital, as between the atoms. Most metals' empty p shells aren't projected on, so their neighbours' counts and shares take in part of that weight.", "The d shell of Y is wide enough to take in part of the neighbours' states, so its weight in the filled states and at the Fermi level can be too high.", "These states are calculated without spin–orbit coupling, which would split Sn 5p."], "values": {"filled_shells": {"Y 4d": {"electrons_per_atom": 2.0, "centre_eV": -2.14, "lower_mark_eV": -6.6, "upper_mark_eV": -0.3}, "Pd 4d": {"electrons_per_atom": 9.4, "centre_eV": -3.48, "lower_mark_eV": -4.8, "upper_mark_eV": -1.9}, "Zn 3d": {"electrons_per_atom": 10.0, "centre_eV": -7.62, "lower_mark_eV": -8.0, "upper_mark_eV": -7.3}, "Sn 5s": {"electrons_per_atom": 1.4, "centre_eV": -7.94, "lower_mark_eV": -10.1, "upper_mark_eV": -2.8}, "Sn 5p": {"electrons_per_atom": 3.0, "centre_eV": -3.15, "lower_mark_eV": -6.5, "upper_mark_eV": -0.7}}, "states_at_the_fermi_level_per_eV_per_atom": 0.38, "mean_states_per_eV_per_atom_in_ranges_from_the_fermi_level": {"−1.5 to 0 eV": 0.52, "−0.3 to 0 eV": 0.42, "0 to 0.3 eV": 0.31, "0 to 1.5 eV": 0.28}, "shares_at_the_fermi_level_percent": {"Sn 5p": 38, "Y 4d": 32, "Pd 4d": 15, "Sn 5s": 6, "the rest": 8}, "states_at_the_fermi_level_per_eV_per_atom_of_its_element": {"Y 4d": 0.6, "Pd 4d": 0.19, "Zn 3d": 0.011, "Sn 5s": 0.062, "Sn 5p": 0.36}}, "structure": {"cell": {"a": 4.298, "c": 11.625}, "sites": [["Y", "2g", 0, 0.5, 0.2408], ["Pd", "1a", 0, 0, 0], ["Pd", "2g", 0, 0.5, 0.6407], ["Zn", "1b", 0.5, 0.5, 0], ["Sn", "1c", 0.5, 0.5, 0.5], ["Sn", "1d", 0, 0, 0.5], ["Sn", "2g", 0, 0.5, 0.8621]], "relaxed_in": "r²SCAN", "starting_structure": "a guess, made by putting other elements into a known structure and scaling its cell"}, "ground_state": {"method": "r²SCAN", "program": "our DFT code", "energy_above_hull_meV_per_atom": 55, "magnetic_order": "none"}, "notes_on_the_results": {"notes": ["Within 1.5 eV of the Fermi level the density of states, per eV and atom and averaged over about 0.1 eV, is highest (0.64) at −1.45 eV. Within 1.5 eV of the Fermi level it is lowest (0.21) at +1.35 eV."]}, "run_times": {"this_property": ["Our DFT code, r²SCAN single point with density of states (10 atoms, 192 k-points, 1,350-point k-mesh for the density of states): 52 s on 16 vCPUs (Intel Xeon)."]}}